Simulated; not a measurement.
{"formula": "Li2PdPtH6", "space_group": "R-3", "property": "band gap", "method": {"name": "HSE06, without phonons or spin–orbit coupling, but for the values that name the coupling", "program": "dft", "known_error": "In our tests HSE06 closed several narrow gaps, of up to 0.3 eV, and an optical one of 0.75 eV. A zero can also be false where the real crystal has a lower symmetry."}, "structure": {"cell": {"a": 4.949, "c": 12.13}, "sites": [["Li", "6c", 0, 0, 0.25], ["Pd", "3a", 0, 0, 0], ["Pt", "3b", 0, 0, 0.5], ["H", "18f", 0.0089, 0.4829, 0.2479]], "relaxed_in": "r²SCAN", "starting_structure": "a calculated one from the Open Quantum Materials Database"}, "values": {"band_gap_eV": 0.0, "band_gap_with_spin_orbit_eV": 0.0}, "ground_state": {"method": "r²SCAN", "program": "dft", "energy_above_hull_meV_per_atom": 25, "band_gap_eV": 0.0, "band_gap_with_spin_orbit_eV": 0.0, "magnetic_order": "none"}, "notes_on_the_results": {"notes": ["When HSE06 is made self-consistent with spin–orbit coupling, there is still no gap.", "The remaining notes are on the crystal's structure and ground state.", "The crystal's relaxation began in space group R3 with 10 atoms in the primitive cell, and ended within 0.03 Å of the higher symmetry of space group R-3."]}, "run_times": {"this_property": ["HSE06 single point with band energies (10 atoms, 6×6×6 k-mesh, bands at 6 k-points): 23 s on 16 vCPUs (Intel Xeon).", "HSE06 single point (10 atoms, 6×6×6 k-mesh): 24 s on 16 vCPUs (Intel Xeon).", "r²SCAN+SOC single point with band energies (10 atoms, 7×7×7 k-mesh, with a search for the band edges over many further k-points): 7 s on 16 vCPUs (Intel Xeon).", "HSE06+SOC single point with band energies (10 atoms, 6×6×6 k-mesh, bands at 1 k-point): 2.2 min on 16 vCPUs (Intel Xeon).", "Together these used 50 vCPU-minutes."]}}